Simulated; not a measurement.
{"formula": "C20H32CdN4O6S2", "space_group": "P-1", "property": "band gap under pressure", "method": {"name": "r²SCAN+rVV10, from cells of slightly less and more volume with the shape and atoms relaxed, at 0 K", "program": "dft", "known_error": "In our tests of r²SCAN on nine mostly stiff crystals without moments, the gap's dE/d ln V was on average 1.0 eV from the measured one and its dE/dP 7 meV per GPa, though a soft crystal's error per GPa can be many times that."}, "notes": ["Its molecules, chains or layers are only weakly bound to one another, so the modulus, and any slope per GPa, is rough.", "The remaining notes are on the crystal's structure and ground state.", "The gap in r²SCAN+rVV10 is typically 20 to 30% too narrow, by our tests."], "structure": {"cell": {"a": 7.469, "b": 8.879, "c": 9.36, "alpha": 72.4, "beta": 84.32, "gamma": 71.44}, "sites": [["N", "2i", 0.0736, 0.2241, 0.8178], ["N", "2i", 0.1236, 1.0059, 0.2153], ["H", "2i", 0.0071, 0.404, 0.9325], ["H", "2i", 0.0052, 0.4867, 0.7342], ["H", "2i", 0.0391, 0.3135, 0.5812], ["H", "2i", 0.0288, 0.2608, 0.1914], ["H", "2i", 0.1193, 0.8506, 0.6983], ["H", "2i", 0.096, 0.1361, 0.3772], ["H", "2i", 0.168, 0.1018, 0.6543], ["H", "2i", 0.1817, 0.5889, 0.1723], ["H", "2i", 0.1648, 0.8433, 0.4366], ["H", "2i", 0.2137, 0.1983, 0.8365], ["H", "2i", 0.2534, 0.7521, 0.2903], ["H", "2i", 0.2578, 0.009, 0.1857], ["H", "2i", 0.3728, 0.5397, 0.9159], ["H", "2i", 0.39, 0.3838, 0.7421], ["H", "2i", 0.4007, 0.2616, 0.5993], ["H", "2i", 0.4073, 0.1125, 0.4181], ["Cd", "1a", 0, 0, 0], ["C", "2i", 0.03, 0.6089, 0.1718], ["C", "2i", 0.0272, 0.1454, 0.2752], ["C", "2i", 0.0456, 0.2008, 0.674], ["C", "2i", 0.1351, 0.8444, 0.3238], ["C", "2i", 0.4266, 0.5816, 0.8041], ["C", "2i", 0.4339, 0.4944, 0.7023], ["C", "2i", 0.4452, 0.3107, 0.4859], ["C", "2i", 0.4504, 0.2238, 0.3842], ["C", "2i", 0.4853, 0.7227, 0.7613], ["C", "2i", 0.4976, 0.546, 0.5546], ["O", "2i", 0.3135, 0.8193, 0.9859], ["O", "2i", 0.3426, 0.2541, 0.0229], ["O", "2i", 0.4695, 1.0017, 0.8046], ["S", "2i", 0.4819, 0.8316, 0.893]], "relaxed_in": "r²SCAN+rVV10", "starting_structure": "a measured one from the Crystallography Open Database"}, "values": {"gap_slope_with_pressure_meV_per_GPa": -85.4, "gap_slope_with_log_volume_eV": 1.28, "least_direct_gap_slope_with_log_volume_eV": 1.34, "hydrostatic_bulk_modulus_GPa": 15.0}, "ground_state": {"method": "r²SCAN+rVV10", "program": "dft", "energy_above_hull_meV_per_atom": 164, "band_gap_eV": 3.08, "magnetic_order": "none"}, "notes_on_the_results": {"notes": ["With 2% less and more volume (steps of 0.02 in ln V), and the shape and atoms relaxed, the pressure changes by +0.33 and −0.27 GPa, which is a bulk modulus of 15.0 GPa. Each 1% of volume changes a by 0.19%, b by 0.32% and c by 0.31%, and the angles too.", "The r²SCAN+rVV10 gap changes by −27 meV when squeezed and by +24 meV when stretched, so dE/d ln V is 1.28 eV and dE/dP is −85.4 meV per GPa.", "The least direct gap changes by −29 meV when squeezed and by +25 meV when stretched, so its dE/d ln V is 1.34 eV and its dE/dP is −89.0 meV per GPa.", "The remaining notes are on the crystal's structure and ground state.", "Its volume ends 6% smaller than in the measured structure from which it began. The calculation leaves out thermal and zero-point expansion."]}, "run_times": {"this_property": ["r²SCAN+rVV10 relaxation in a fixed cell, 11 runs (65 atoms, 80 k-points): from 29 s (1 step) to 2.4 min (10 steps) on 16 vCPUs (AMD EPYC), summing to 15 min.", "r²SCAN+rVV10 single point with band energies, 3 runs (65 atoms, 18 k-points, bands at 67 k-points): 23 to 29 s each on 16 vCPUs (AMD EPYC), summing to 80 s.", "Together these used 4.3 vCPU-hours."]}}